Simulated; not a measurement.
{"formula": "ScAuSn", "space_group": "F-43m", "property": "Pockels effect", "method": {"name": "r²SCAN perturbation theory for χ⁽²⁾, the Raman tensors, the Born charges and the vibrations at Γ, in a clamped cell at 0 K and at low optical frequency", "program": "The DFT code, with our own scripts for combining those by Veithen, Gonze and Ghosez's formula", "known_error": "The error of these figures isn't known, since our tests against measurement counted no such run."}, "notes": ["A direction in square brackets is a lattice vector's.", "If spin–orbit coupling, which this response leaves out, makes the real gap narrower than r²SCAN's is without it, the electrons' response is probably larger, and if it closes or inverts the gap these values don't hold.", "The remaining notes are on the crystal's structure and ground state.", "In an intermetallic compound, boride, carbide or silicide of a transition metal, the gap in r²SCAN can be too wide as well as too narrow.", "With spin–orbit coupling a gap in r²SCAN is usually too narrow, so it needn't be nearer the real one than the gap without."], "values": {"largest_r_pm_per_V": null, "largest_n3r_pm_per_V": null, "largest_n3r_over_the_permittivity_along_the_field_pm_per_V": null}, "structure": {"cell": {"a": 6.464}, "sites": [["Sc", "4a", 0, 0, 0], ["Au", "4c", 0.25, 0.25, 0.25], ["Sn", "4b", 0.5, 0.5, 0.5]], "relaxed_in": "r²SCAN", "starting_structure": "a measured one from the Crystallography Open Database"}, "ground_state": {"method": "r²SCAN", "program": "dft", "energy_above_hull_meV_per_atom": 0, "magnetic_order": "none"}, "notes_on_the_results": {"notes": ["This run failed a check, so its figures are only in these notes, as calculated, and aren't given as values. In r²SCAN the gap is only 0.23 eV, which is too small for us to rely on a response of third order.", "The electrons' response keeps r²SCAN's own gap, which is about 0.3 eV on its k-mesh, though a mesh can miss the band edges. The cell is clamped, as above its acoustic resonances, so the part that a piezoelectric strain adds is left out.", "r in pm/V, with its electrons' and its ions' parts in brackets, and x, y and z along a, b and c: r₄₁ = +3.27 (+3.61, −0.34), and symmetry gives the rest.", "The largest coefficient for any polarisation of the light and direction of the field is 3.77 pm/V, for light polarised along [111] and a field along [111]. The clamped permittivity along that field is 19.9.", "Of that coefficient, taken as positive, the electrons give +4.17 pm/V and the ions −0.40. The ions' largest parts come from the vibrations at 207 cm⁻¹ (−0.31 pm/V, with its kinetic energy 87% on Sc) and 150 cm⁻¹ (−0.09 pm/V, with 61% on Sn and 39% on Au).", "The electrons' refractive index n at low frequency is 4.272. A field E changes the refractive index n by −n³rE/2.", "The product n³r reaches 294 pm/V, for about the same light and field as r.", "The ratio of n³r to the clamped permittivity along the field reaches 14.8 pm/V, for about the same light and field as r."]}, "run_times": {"this_property": ["r²SCAN DFPT Raman tensors and χ⁽²⁾ with their ground state (3 atoms, 5×5×5 k-mesh, 9×9×9 k-mesh for the density and further k-points of its own for the field's response): 39 s on 16 vCPUs (AMD EPYC).", "r²SCAN DFPT Γ-point phonons, permittivity and Born charges with their ground state (3 atoms, 7×7×7 k-mesh, 7×7×7 k-mesh for the density and further k-points of its own for the field's response): 19 s on 4 vCPUs (AMD EPYC).", "Together these used 12 vCPU-minutes."]}}